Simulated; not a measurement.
{"formula": "BaB2O4", "space_group": "R3c", "property": "spin–orbit splittings at the band edges", "method": {"name": "r²SCAN with spin–orbit coupling", "program": "dft", "known_error": "In our tests on 11 semiconductors with no atom heavier than tellurium, r²SCAN's split-off energies were typically 5% under the measured ones (in Carrier and Wei, arXiv:cond-mat/0403409), while its gaps are usually too narrow, and its spin splittings have had only one test against measurement (Sakano et al., arXiv:1205.3005)."}, "notes": ["The bands, and so the gap, were made self-consistent with spin–orbit coupling, with no atom moved.", "Coordinates of k are in the reciprocal axes of the conventional cell.", "The remaining notes are on the crystal's structure and ground state.", "A real form can lie above another if it is made at high pressure or temperature. DFT can also misrank two forms, as r²SCAN puts rutile above anatase, and hcp Co above bcc.", "The gap in r²SCAN is typically 20 to 30% too narrow, by our tests."], "structure": {"cell": {"a": 12.57, "c": 12.701}, "sites": [["Ba", "18b", 0.0032, 0.3601, 0], ["B", "18b", 0.1232, 0.0221, 0.1382], ["B", "18b", 0.1296, 0.0426, 0.8761], ["O", "18b", 0.0218, 0.1186, 0.6357], ["O", "18b", 0.0413, 0.1241, 0.3782], ["O", "18b", 0.1417, 0.4288, 0.8116], ["O", "18b", 0.1696, 0.4177, 0.5374]], "relaxed_in": "r²SCAN", "starting_structure": "a measured one from the Crystallography Open Database"}, "values": {"r²SCAN_gap_without_the_coupling_eV": 5.46, "r²SCAN_gap_with_the_coupling_eV": 5.46, "valence_top_at": "zone-boundary point k = (0, 1, 0.5)", "conduction_bottom_at": "Γ", "valence_spin_splitting_meV": 0, "conduction_spin_splitting_meV": 0, "conduction_spin_splitting_coefficient_α_eV_Å": "under 0.05"}, "measured": ["Measured: band gap 6.2 eV (β).", "Measured: band gap 6.43 eV (β, single crystal, 298 K, direct).", "Measured: band gap 6.2 eV (direct)."], "ground_state": {"method": "r²SCAN", "program": "dft", "energy_above_hull_meV_per_atom": 8, "magnetic_order": "none"}, "notes_on_the_results": {"notes": ["Without the coupling, neither edge is a threefold level that lies clear of the other bands, so no split-off energy is given.", "Spins at the valence edge: the band's two branches lie within 1 meV of each other. At the zone-boundary point k = (0, 1, 0.5) the level is fourfold, or nearly, so no one linear coefficient describes it.", "Spins at the conduction edge: the band's two branches lie within 1 meV of each other. Near Γ they have no splitting that is linear in k, or one with a coefficient under 0.05 eV Å.", "The remaining notes are on the crystal's structure and ground state.", "The crystal lies 8 meV per atom above another structure of this formula, one from our own calculations in space group P2_1/c."]}, "run_times": {"this_property": ["r²SCAN+SOC single point with band energies (42 atoms, 3×3×3 k-mesh, with a search for the band edges over many further k-points): 1.7 min on 16 vCPUs (AMD EPYC)."]}}